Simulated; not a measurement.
{"material": "amorphous SiO₂/largely crystalline HfO₂ with an oxide layer of 75% B and 25% Tm", "family": "dipole layers between amorphous silica and largely crystalline hafnia", "design": {"dopant": "Tm", "codopant": "B", "share": 75}, "added_cations_1e14_per_cm2": {"B": 5.44, "Tm": 1.81}, "method": "Learned potentials made this structure. NEP89 quenched the two films, and PET-MAD relaxed them, and then, with every mass set to 25 u, melted the middle of the stack at 5000 K, held it at 3200 K for 4.5 ps, cooled it to 1400 K in 9 ps and then to 100 K, and relaxed it. r²SCAN in our DFT code at 500 eV (PAW, Γ point, dipole correction) then relaxed it for up to 12 steps, towards 0.12 eV/Å. Atoms tagged 0 stayed where the potentials put them, and those tagged 2 moved as one body. The undoped stacks' and crystalline oxides' values were calculated beforehand in our DFT code, with the same PAW files. A threshold shift is the vacuum step of a blank, which is the same stack with a layer of HfO₂, less this stack's. The learned potential is poor for open 4f shells, so it melted Lu in place of Tm, and only the DFT relaxation tells the two apart. There Tm is trivalent, with its 4f electrons held in the core, so their levels are left out of the gap.", "check_against_measurements": "This method missed its check: for six elements, differences between mean shifts were 0.32 V off, where 0.25 was allowed and predicting no change gives 0.44. That supports a large change's direction, and not its size. The other quantities are unchecked. No measured shift was compared for B. No measured shift was compared for Tm.", "limits": "There is no silicon channel, gate metal or fixed charge, and the layer was put at the interface by hand. The potentials have no explicit long-range electrostatics. PET-MAD's energies favour large dipoles more than r²SCAN's do, so it probably exaggerates differences between layers. The slab's free faces can set its gap. The melt's height is fixed by an assumed volume for each oxide, which the added thickness mostly repeats.", "note": "This is one small glass. Its step scatters from glass to glass by 0.6 to 1.2 V, depending on the layer, so only the mean of many is a prediction. A state's shares are as our DFT code divides it among the atoms, and another division would give other shares.", "caution": "Some of these results are doubtful; see the notes after them.", "zero_of_the_shifts": "The blank only adds HfO₂ to HfO₂, which should shift nothing, yet its vacuum step lies 0.26 ± 0.05 V from that of the stack with no layer, for an unknown cause. So the zero of these shifts is unsure by about that much, and those from the blank were mostly more negative than the measured ones. This layer's mean shift is negative from the blank and positive from the stack with no layer, so the calculation doesn't show which way it moves a threshold.", "threshold_shift_of_all_cells_V": {"mean": -0.228, "standard_error": 0.086, "cells": 127, "mean_from_the_stack_with_no_layer": 0.036}, "r2SCAN": {"vacuum_step_hafnia_less_silica_eV": -0.851, "slab_gap_eV": 4.336, "highest_filled_state_shares": {"Si": 0.0, "O": 0.95, "Hf": 0.03, "Tm": 0.01, "B": 0.0}, "lowest_empty_state_shares": {"Si": 0.0, "O": 0.39, "Hf": 0.6, "Tm": 0.0, "B": 0.0}, "threshold_shift_V": -0.657, "largest_force_left_eV_per_angstrom": 1.305, "dopants": {"B": {"effective_coordination_number": 3.12, "oxygen_bond_angstrom": 1.388, "share_of_its_oxygens_on_Si": 0.31, "share_of_its_oxygens_on_Hf": 0.5}, "Tm": {"effective_coordination_number": 4.83, "oxygen_bond_angstrom": 2.193, "share_of_its_oxygens_on_Si": 0.45, "share_of_its_oxygens_on_Hf": 0.36}}, "Si_O_Si_bridges": 44, "oxygens_on_one_Si": 8, "O_O_bonds": 0}, "structure_from_the_learned_potentials": {"cell_angstrom": [10.5, 10.5, 29.0], "elements": "Si O O O O O O Si O Si O O Si O Si Si O O O O O O O Si O Si Si Si O Si O O Si O Si O O O Si Si O O O O O O Si Si O O O O O O Si Si O O O O O Si Si O O O O Si O Si O Si O Hf Hf O Hf Hf Hf O O Hf Hf O O Hf Hf O Hf O O O O O O O Hf O Hf Hf O O O Hf O O O O O O Hf O O Hf O O O Hf O O O Hf O O O Hf O Hf O O O O O O O Hf Hf O Hf Hf O O O O Tm O O B B B O B O O O O O B Tm O B O O O", "tags": "00010101010100010110011010101001110000010110100111100011001011001011111012222121222122121121212221111221221122111111122222211221112121211221211111111111111111111111", "positions_angstrom": [[4.192, 7.309, 6.424], [10.113, 2.678, 7.1], [5.676, 0.878, 5.302], [2.629, 4.142, 13.204], [7.445, 2.252, 6.808], [4.353, 7.295, 12.437], [2.158, 2.069, 6.579], [4.53, 8.847, 11.773], [2.629, 6.923, 6.197], [0.702, 1.794, 12.445], [1.363, 6.406, 8.525], [2.523, 6.238, 11.046], [7.486, 5.762, 8.759], [6.693, 7.176, 8.646], [5.198, 10.013, 6.122], [8.422, 0.287, 10.025], [8.448, 8.192, 6.558], [7.747, 5.288, 10.263], [8.669, 7.629, 11.236], [10.499, 6.681, 6.157], [5.989, 3.708, 5.435], [3.304, 3.044, 10.784], [0.679, 7.852, 10.574], [3.377, 1.341, 7.375], [5.813, 10.264, 17.685], [1.363, 6.176, 6.897], [9.737, 9.956, 13.722], [5.959, 2.256, 6.185], [3.067, 9.41, 11.97], [1.162, 3.162, 7.261], [6.44, 9.789, 7.143], [8.917, 5.312, 12.599], [1.252, 6.347, 10.121], [9.732, 10.109, 10.752], [8.837, 1.728, 7.405], [5.156, 6.067, 6.065], [8.263, 9.516, 8.961], [6.666, 4.734, 7.805], [5.213, 7.354, 9.262], [10.412, 4.83, 12.257], [4.788, 8.552, 5.518], [4.946, 4.536, 12.29], [5.007, 6.014, 10.144], [4.737, 2.256, 7.285], [7.414, 0.581, 11.329], [1.644, 3.34, 8.816], [6.424, 5.077, 6.211], [6.927, 0.033, 12.897], [6.452, 0.828, 14.263], [1.915, 1.498, 13.469], [0.08, 3.272, 12.542], [8.926, 6.031, 8.075], [8.643, 1.626, 9.013], [3.774, 10.405, 6.791], [3.75, 3.466, 12.278], [8.026, 6.18, 11.592], [4.245, 7.67, 8.022], [7.83, 5.786, 5.71], [5.093, 8.621, 10.262], [1.404, 4.589, 6.574], [0.847, 5.615, 13.36], [9.945, 8.606, 11.268], [8.938, 6.659, 6.565], [8.978, 0.225, 6.793], [10.036, 0.875, 13.036], [2.813, 1.052, 8.872], [0.177, 5.243, 10.706], [2.235, 2.23, 9.868], [1.158, 1.587, 10.899], [5.146, 6.038, 11.76], [5.674, 9.592, 12.588], [8.029, 9.513, 7.351], [9.381, 7.251, 18.4], [9.66, 1.557, 23.271], [4.413, 9.39, 22.17], [0.914, 7.952, 23.694], [6.162, 1.555, 23.271], [0.729, 2.971, 18.011], [9.66, 6.806, 23.27], [2.571, 7.517, 14.636], [2.662, 8.274, 21.877], [7.91, 9.393, 22.173], [2.662, 6.803, 23.267], [4.381, 4.392, 20.106], [0.908, 5.511, 23.636], [0.912, 4.14, 22.168], [9.806, 5.644, 19.528], [7.906, 5.513, 23.643], [2.923, 0.454, 19.451], [5.585, 7.673, 16.624], [7.913, 2.706, 23.697], [1.211, 1.551, 19.333], [6.162, 3.026, 21.882], [8.194, 9.64, 13.409], [7.913, 7.955, 23.698], [4.411, 7.952, 23.696], [7.91, 4.143, 22.171], [2.305, 4.354, 17.723], [7.631, 7.524, 17.176], [6.157, 0.559, 19.624], [7.988, 9.914, 19.957], [2.662, 3.023, 21.876], [4.41, 2.702, 23.696], [4.695, 8.42, 18.25], [7.907, 0.264, 23.646], [9.65, 0.304, 21.686], [3.601, 1.16, 17.388], [4.044, 3.927, 15.978], [0.914, 2.702, 23.695], [2.657, 0.299, 21.685], [2.67, 5.303, 19.503], [9.652, 4.385, 17.962], [4.093, 6.706, 19.122], [5.561, 1.047, 16.103], [7.571, 6.027, 16.021], [3.536, 1.211, 15.145], [3.345, 6.135, 16.407], [0.912, 9.39, 22.169], [9.66, 8.278, 21.882], [6.157, 0.303, 21.686], [0.908, 0.261, 23.638], [4.412, 4.141, 22.169], [2.658, 5.549, 21.684], [10.215, 9.971, 15.26], [4.185, 2.11, 13.066], [6.162, 6.804, 23.27], [6.156, 5.552, 21.684], [5.933, 5.687, 19.623], [0.744, 9.59, 20.011], [6.239, 4.72, 17.944], [4.412, 0.261, 23.641], [9.451, 1.894, 18.097], [6.163, 8.277, 21.882], [4.586, 9.521, 20.034], [9.649, 5.553, 21.685], [7.834, 3.317, 18.177], [9.689, 0.396, 19.49], [9.661, 3.028, 21.882], [2.662, 1.554, 23.268], [0.876, 8.278, 18.335], [4.411, 5.51, 23.64], [8.265, 9.223, 16.364], [6.552, 7.494, 18.986], [0.87, 4.217, 19.969], [2.09, 7.666, 12.661], [0.029, 8.782, 12.838], [6.735, 2.373, 16.767], [3.2, 1.596, 13.851], [2.917, 4.667, 16.314], [2.396, 7.047, 15.86], [1.15, 6.72, 19.576], [9.51, 9.708, 16.415], [1.359, 7.408, 16.672], [6.62, 6.448, 12.284], [4.465, 1.576, 19.794], [7.91, 4.756, 19.942], [7.423, 2.07, 19.617], [1.788, 4.798, 14.049], [5.486, 5.507, 16.087], [1.762, 4.696, 15.374], [2.782, 1.498, 16.369], [10.151, 9.85, 17.654], [2.767, 9.204, 18.229], [1.544, 1.985, 16.443]]}, "structure_after_r2SCAN": {"cell_angstrom": [10.5, 10.5, 29.0], "elements": "Si O O O O O O Si O Si O O Si O Si Si O O O O O O O Si O Si Si Si O Si O O Si O Si O O O Si Si O O O O O O Si Si O O O O O O Si Si O O O O O Si Si O O O O Si O Si O Si O Hf Hf O Hf Hf Hf O O Hf Hf O O Hf Hf O Hf O O O O O O O Hf O Hf Hf O O O Hf O O O O O O Hf O O Hf O O O Hf O O O Hf O O O Hf O Hf O O O O O O O Hf Hf O Hf Hf O O O O Tm O O B B B O B O O O O O B Tm O B O O O", "tags": "00010101010100010110011010101001110000010110100111100011001011001011111012222121222122121121212221111221221122111111122222211221112121211221211111111111111111111111", "positions_angstrom": [[4.192, 7.309, 6.424], [10.113, 2.678, 7.1], [5.676, 0.878, 5.302], [2.549, 4.022, 12.635], [7.445, 2.252, 6.808], [4.501, 7.311, 12.474], [2.158, 2.069, 6.579], [4.662, 8.87, 11.819], [2.629, 6.923, 6.197], [0.78, 1.906, 12.455], [1.363, 6.406, 8.525], [2.635, 6.446, 11.011], [7.486, 5.762, 8.759], [6.693, 7.176, 8.646], [5.198, 10.013, 6.122], [8.477, 0.292, 9.988], [8.448, 8.192, 6.558], [7.806, 5.327, 10.276], [8.644, 7.709, 11.193], [10.499, 6.681, 6.157], [5.989, 3.708, 5.435], [3.619, 3.048, 10.471], [0.668, 7.859, 10.47], [3.377, 1.341, 7.375], [6.306, 10.634, 17.236], [1.363, 6.176, 6.897], [9.866, 10.012, 13.59], [5.959, 2.256, 6.185], [3.21, 9.448, 12.076], [1.162, 3.162, 7.261], [6.44, 9.789, 7.143], [9.115, 5.491, 12.604], [1.334, 6.394, 10.121], [9.819, 10.132, 10.656], [8.837, 1.728, 7.405], [5.156, 6.067, 6.065], [8.263, 9.516, 8.961], [6.666, 4.734, 7.805], [5.213, 7.354, 9.262], [10.569, 4.874, 12.33], [4.788, 8.552, 5.518], [5.009, 4.523, 12.304], [5.094, 6.016, 10.179], [4.737, 2.256, 7.285], [7.493, 0.607, 11.265], [1.644, 3.34, 8.816], [6.424, 5.077, 6.211], [7.05, 0.138, 12.827], [6.62, 1.184, 13.977], [1.982, 1.502, 13.446], [0.014, 3.311, 12.66], [8.926, 6.031, 8.075], [8.643, 1.626, 9.013], [3.774, 10.405, 6.791], [3.895, 3.394, 12.015], [8.121, 6.226, 11.597], [4.245, 7.67, 8.022], [7.83, 5.786, 5.71], [5.12, 8.621, 10.272], [1.404, 4.589, 6.574], [1.083, 5.565, 13.452], [9.975, 8.624, 11.175], [8.938, 6.659, 6.565], [8.978, 0.225, 6.793], [10.107, 0.905, 12.857], [2.813, 1.052, 8.872], [0.381, 5.226, 10.774], [2.341, 2.282, 9.818], [1.302, 1.779, 10.935], [5.243, 6.034, 11.793], [5.838, 9.611, 12.596], [8.029, 9.513, 7.351], [10.154, 7.361, 17.918], [10.406, 1.758, 22.829], [5.158, 9.591, 21.728], [1.66, 8.152, 23.253], [6.907, 1.756, 22.83], [1.428, 3.122, 17.698], [10.406, 7.007, 22.828], [2.823, 7.501, 14.674], [3.408, 8.475, 21.436], [8.656, 9.594, 21.732], [3.408, 7.004, 22.825], [5.095, 4.665, 19.624], [1.654, 5.712, 23.195], [1.657, 4.341, 21.727], [10.544, 5.803, 19.118], [8.652, 5.714, 23.202], [3.606, 0.594, 19.05], [6.289, 7.655, 16.194], [8.658, 2.906, 23.256], [1.858, 1.706, 19.043], [6.908, 3.227, 21.44], [8.292, 9.755, 13.442], [8.658, 8.156, 23.256], [5.157, 8.152, 23.254], [8.656, 4.344, 21.73], [3.218, 4.268, 17.313], [8.338, 7.527, 16.799], [6.817, 0.771, 19.175], [8.7, 10.194, 19.536], [3.407, 3.224, 21.435], [5.155, 2.903, 23.254], [5.462, 8.686, 17.724], [8.652, 0.465, 23.204], [10.395, 0.505, 21.245], [3.983, 1.368, 17.084], [4.921, 3.6, 15.579], [1.66, 2.903, 23.253], [3.403, 0.5, 21.243], [3.395, 5.594, 18.963], [10.42, 4.552, 17.513], [4.819, 6.959, 18.631], [5.877, 1.717, 15.795], [8.405, 6.254, 15.373], [3.793, 1.056, 14.866], [4.257, 5.834, 15.739], [1.658, 9.591, 21.728], [10.406, 8.479, 21.44], [6.902, 0.504, 21.244], [1.654, 0.462, 23.197], [5.157, 4.342, 21.727], [3.404, 5.75, 21.243], [10.658, 10.031, 14.992], [4.227, 2.015, 12.78], [6.908, 7.004, 22.829], [6.901, 5.753, 21.242], [6.636, 5.953, 19.186], [1.56, 9.736, 19.608], [7.148, 5.175, 17.433], [5.158, 0.461, 23.2], [10.102, 2.077, 17.853], [6.908, 8.477, 21.441], [5.282, 9.693, 19.585], [10.395, 5.754, 21.243], [8.551, 3.54, 17.706], [10.468, 0.543, 19.104], [10.407, 3.228, 21.44], [3.407, 1.755, 22.827], [1.655, 8.389, 18.041], [5.157, 5.71, 23.198], [8.842, 9.354, 16.292], [7.248, 7.784, 18.583], [1.634, 4.426, 19.492], [2.189, 7.723, 12.733], [0.078, 8.777, 12.728], [7.463, 2.764, 16.226], [3.312, 1.481, 13.644], [3.771, 4.437, 15.928], [3.173, 6.771, 15.751], [1.806, 6.957, 19.411], [10.095, 9.808, 16.22], [2.515, 6.839, 16.974], [6.731, 6.332, 12.396], [5.109, 1.752, 19.4], [8.651, 4.977, 19.502], [7.829, 2.428, 19.076], [2.133, 4.656, 13.786], [6.438, 5.545, 15.448], [2.567, 4.395, 15.012], [3.113, 1.432, 16.063], [10.9, 9.945, 17.332], [3.468, 9.339, 17.755], [1.887, 1.934, 16.144]]}, "notes_on_the_results": {"known_limit": "Where our DFT code holds a lanthanide's 4f shell in the core, it uses pslibrary's PAW files with an added f projector. That projector was set by agreement with VASP, so a repeat in VASP isn't wholly independent. "}, "run_times": ["melt and quench of 2 cells with the learned potential PET-MAD, 64 runs (164 atoms): 2,099 to 4,952 s each on 4 vCPUs (AMD EPYC, Intel Xeon).", "r²SCAN relaxation in our DFT code, 128 runs (164 atoms): 104 to 811 s each on 16 vCPUs (AMD EPYC, Intel Xeon).", "HSE06 single point in our DFT code, 4 runs (164 atoms): 453 to 1,046 s each on 16 vCPUs (AMD EPYC, Intel Xeon)."]}